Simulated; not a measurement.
{"formula": "SrMgBe2F8", "space_group": "C2/m", "property": "band gap", "method": {"name": "HSE06, without phonons or spin–orbit coupling, but for the values that name the coupling", "program": "dft"}, "values": {"band_gap_eV": 9.2, "gap_type": "direct", "valence_top_at": "Γ", "conduction_bottom_at": "Γ", "least_direct_gap_eV": 9.2, "band_gap_with_spin_orbit_eV": 9.2}, "structure": {"cell": {"a": 7.923, "b": 5.241, "c": 7.208, "beta": 93.43}, "sites": [["Sr", "2a", 0, 0, 0], ["Mg", "2c", 0, 0, 0.5], ["Be", "4i", 0.3706, 0, 0.7197], ["F", "4i", 0.2384, 0, 0.5606], ["F", "4i", 0.3029, 0, 0.9181], ["F", "8j", 0.0191, 0.2538, 0.2925]], "relaxed_in": "r²SCAN", "starting_structure": "a calculated one from the Alexandria database"}, "ground_state": {"method": "r²SCAN", "program": "dft", "energy_above_hull_meV_per_atom": 31, "band_gap_eV": 7.78, "magnetic_order": "none"}, "notes_on_the_results": {"notes": ["Spin–orbit coupling doesn't change the gap in r²SCAN on this structure, and so is taken not to change HSE06's."], "on_the_method": {"known_error": "In our tests on 19 halides to which it gave over 6 eV, HSE06 was 2 eV narrower than the measured gap on average."}}, "run_times": {"this_property": ["HSE06 single point with band energies (12 atoms, 48 k-points, bands at 4 k-points): 12 s on 16 vCPUs (Intel Xeon).", "r²SCAN+SOC single point with band energies (12 atoms, 64 k-points, with a search for the band edges over many further k-points): 9 s on 16 vCPUs (Intel Xeon).", "Together these used 5.6 vCPU-minutes.", "Of these, the runs added for a study of the band edges with spin–orbit coupling (methods run: r²SCAN+SOC) used 2.4 vCPU-minutes.", "A calculation may also rest on runs that weren't added for it."]}}